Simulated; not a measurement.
{"formula": "Pd2RhSi", "space_group": "Fmmm", "property": "orbital make-up of the electronic states", "method": {"name": "r²SCAN, with Löwdin's projections of the states", "program": "our DFT code", "known_error": "In our tests on 61 crystals, our DFT code and VASP agreed within 0.05 eV on a centre and 1 point on a share nine times in ten, but another choice of orbitals often changes a share by 10 to 60% of itself, and typically moves a centre by 0.1 eV, or by 0.3 for an early metal's d and 0.7 for a metal's p."}, "notes": ["Our DFT code projects the states on free atoms' orbitals, made orthogonal by Löwdin's method, and our own script averages over energy, so counts and shares are approximate.", "A shell's centre is the mean energy of the middle 80% of its filled states, over all its element's atoms, and its marks are the means around their 10% and 90% points. Its count includes its share of the bonds, so a formally empty shell has one too.", "Energies are from the Fermi level, and states are counted down to −12 eV, or −17 for Si 3p. A shell may have gaps between its marks, so its centre is a mean and needn't be a level. Weight in a distant band can pull a mark far out, and the centre too.", "Densities of states are of both spins, and are converged to about 5%, except beside narrow peaks and in dips. Those at the Fermi level are averaged over about 0.1 eV, so beside a steep edge they take in its tail.", "The rest of the states lies in shells that aren't named, such as most elements' outer s, or in no orbital, as between the atoms. Most metals' empty p shells aren't projected on, so their neighbours' counts and shares take in part of that weight."], "values": {"filled_shells": {"Pd 4d": {"electrons_per_atom": 9.2, "centre_eV": -3.39, "lower_mark_eV": -5.5, "upper_mark_eV": -1.2}, "Rh 4d": {"electrons_per_atom": 8.4, "centre_eV": -2.71, "lower_mark_eV": -5.4, "upper_mark_eV": -0.7}, "Si 3p": {"electrons_per_atom": 2.6, "centre_eV": -4.69, "lower_mark_eV": -6.4, "upper_mark_eV": -1.6}}, "states_at_the_fermi_level_per_eV_per_atom": 0.59, "mean_states_per_eV_per_atom_in_ranges_from_the_fermi_level": {"−1.5 to 0 eV": 0.89, "−0.3 to 0 eV": 0.51, "0 to 0.3 eV": 0.68, "0 to 1.5 eV": 0.38}, "shares_at_the_fermi_level_percent": {"Rh 4d": 46, "Pd 4d": 35, "Si 3p": 8, "the rest": 11}, "states_at_the_fermi_level_per_eV_per_atom_of_its_element": {"Pd 4d": 0.41, "Rh 4d": 1.08, "Si 3p": 0.18}}, "structure": {"cell": {"a": 7.486, "b": 7.682, "c": 7.789}, "sites": [["Pd", "8f", 0.25, 0.25, 0.25], ["Pd", "8h", 0, 0.1818, 0], ["Rh", "8g", 0.3178, 0, 0], ["Si", "8i", 0, 0, 0.2543]], "relaxed_in": "r²SCAN", "starting_structure": "a calculated one from the Alexandria database"}, "ground_state": {"method": "r²SCAN", "program": "our DFT code", "energy_above_hull_meV_per_atom": 102, "magnetic_order": "none"}, "notes_on_the_results": {"notes": ["Within 1.5 eV of the Fermi level the density of states, per eV and atom and averaged over about 0.1 eV, is highest (1.39) at the lower end of that range. Within 1.5 eV of the Fermi level it is lowest (0.18) at +0.60 eV."]}, "run_times": {"this_property": ["Our DFT code, r²SCAN single point with density of states (8 atoms, 9×9×9 k-mesh, 17×17×17 k-mesh for the density of states): 23 s on 16 vCPUs (AMD EPYC)."]}}